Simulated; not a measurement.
{"step": "CCHCC* → CHC* + C2*", "face": "PtSi(011)", "about": "Part of a network of reactions for the thermal atomic layer deposition of PtSi on itself. The slab was cut from the crystal at rev-vdW-DF2's lattice (a = 5.657, b = 3.626, c = 5.967 Å), and is 8.2 Å thick, with its lowest 50% of atoms held and Si outermost. In rev-vdW-DF2 it had the lowest surface energy of 37 endings of 9 low-index faces that aren't polar, each in its smallest cell, at chemical potentials midway between those of the film's equilibria with its two neighbouring solids. In rev-vdW-DF2's tests of this slab with Cl, CO and an adatom, a finer k-mesh than the energies' moved an energy of adsorption by up to 0.02 eV (1.4%), and more held layers by 0.11 eV (9.7%), where the percentages are of those energies' mean size.", "method": "Plane-wave PAW DFT in our DFT code. rev-vdW-DF2 made the structures and vibrations, from starts that learned potentials proposed, and r²SCAN+rVV10, optB88-vdW and RPBE are single points on those structures. optB88-vdW is close kin to rev-vdW-DF2, so their agreement shows little, and RPBE has no dispersion, so it binds large fragments too weakly. A star marks what is adsorbed. Each fragment is alone in its cell on a clean face, where a film that grows is crowded and rough. Energies are electronic, with no zero-point energy unless they say so. The slab is Pt48Si48, with its lowest 48 atoms held, in a cell of 1.58 nm² by 25 Å, with a dipole correction. Its k-mesh is 2×2 shifted for structures and 2×2 shifted for energies, which are extrapolated from a Gaussian smearing of 0.2 eV. Each energy had a search for lower electronic states. rev-vdW-DF2's also tested for a magnet, and the other methods have spin only where it found one. Wavenumbers are with the slab held still, so by the reduced mass the stretch of a bond to one of its atoms is too low, by up to about half where that atom is much the lighter. Reactants and products are each at their lowest found, and apart, from runs that aren't among those timed here. Atoms count as bonded within 1.22 times the sum of their covalent radii plus 0.1 Å, and hollows of different stacking aren't told apart.", "search": "The learned potential PET-MAD began 18 scans and 40 guesses with the bonds half made, and refined the lowest, which it also tried at 24 other places. Another learned potential climbed from 32 copies of the lowest tops. DFT tried 4 of the lowest paths, and a lower one may exist. Moves between sites and conformers are taken to be faster than the step. One calculator jumped between all these structures, which is the likely cause of any warning on its trajectory's energy.", "known_errors": ["Against 15 barriers of small molecules on Ru, Rh, Ir and NiAl, derived from measurements (three are those of functionals that match molecular beams, one of them RPBE), the mean absolute error was 0.41 eV (46% of the mean size) in rev-vdW-DF2, 0.50 (55%) in r²SCAN+rVV10, 0.35 (39%) in optB88-vdW and 0.16 (18%) in RPBE. On average rev-vdW-DF2 put the 7 from the gas 0.56 eV (77%) too low, the 5 splittings on the surface 0.29 eV (31%) too low and the 3 recombinations 0.28 eV (22%) too high. In rev-vdW-DF2, 29 differences between them of over 0.2 eV (0.87 on average) were 58% off, and 86% had the right sign. So rev-vdW-DF2 missed our pass mark (0.2 eV and 25%, with differences under 50% off and 85% right in sign). RPBE met it. Trends between faces are barely tested. No measured case had a halogen, a precursor or a large ligand, or was on Mo or a silicide.", "A random 162 steps were searched again on PET-MAD alone, about three times as hard and from another seed. In rev-vdW-DF2 its top was over 0.1 eV lower (about 14% of a typical barrier) in 24, and that much higher in 11. Only 10 of the lower ones were converged saddles that lead to the products, and those were at most 0.5 eV lower.", "As a test of the program alone, VASP made r²SCAN+rVV10 single points on the same structures for 1099 steps of smaller fragments without spin. Its barriers differed from our DFT code's by a mean 0.004 eV (0.6% of their mean size), and by at most 0.03."], "outcome": "The top is a saddle that was converged on DFT's forces, with a negative curvature along its mode. DFT relaxations from its two sides gave the structures before and after it. Those could stop at 0.05 eV/Å, so either may be a shelf and no true minimum.", "top_above_the_reactants_eV": {"rev-vdW-DF2": 2.1, "r²SCAN+rVV10": 2.14, "optB88-vdW": 2.08, "RPBE": 2.03, "range": "0.11 eV, 5% of their mean size (0.06 eV without RPBE)"}, "reaction_energy_eV": {"rev-vdW-DF2": 1.48, "r²SCAN+rVV10": 1.42, "optB88-vdW": 1.41, "RPBE": 1.15, "range": "0.33 eV, 24% of their mean size (0.07 eV without RPBE)", "signs": "agree"}, "rates": {"about": "By transition-state theory, at kT/h over the highest in free energy of the top and the two sides, with no tunnelling, diffusion or count of equivalent paths. Where two fragments meet, a constant is per site, and is to be multiplied by both coverages. The adsorbate's atoms vibrate harmonically on a rigid slab, with imaginary modes and those under 50 cm⁻¹ raised to that, which understates the entropy of what is loosely bound.", "°C": [200, 300, 400], "forward": {"rev-vdW-DF2_zero_point_change_to_the_top_eV": -0.11, "rev-vdW-DF2_prefactor_over_the_top_at_300_°C_per_s": "1.6e+13", "log10_rate_constant_per_s": {"rev-vdW-DF2": [-8.1, -4.3, -1.6], "r²SCAN+rVV10": [-8.6, -4.7, -2.0], "optB88-vdW": [-7.9, -4.2, -1.5], "RPBE": [-7.3, -3.7, -1.1], "range": [1.3, 1.0, 0.9], "range_without_RPBE": [0.7, 0.5, 0.5]}}, "backward": {"rev-vdW-DF2_zero_point_change_to_the_top_eV": -0.01, "rev-vdW-DF2_prefactor_over_the_top_at_300_°C_per_s": "3.2e+11", "log10_rate_constant_per_s": {"rev-vdW-DF2": [5.1, 6.2, 7.0], "r²SCAN+rVV10": [3.9, 5.2, 6.1], "optB88-vdW": [4.5, 5.7, 6.5], "RPBE": [2.3, 3.9, 5.0], "range": [2.8, 2.3, 2.0], "range_without_RPBE": [1.2, 1.0, 0.9]}}}, "in_rev-vdW-DF2": {"apart": {"CCHCC*": "C to 1 Si; C to 1 Pt and 1 Si", "CHC*": "C to 1 Si", "C2*": "C to 1 Si (×2)"}, "along_the_path": {"before": {"eV_against_the_top_on_the_structures_mesh": -2.09, "parting_C2–C3_Å": 1.41, "bonded": "C to 1 Si; C to 1 Pt and 1 Si"}, "top": {"eV_against_the_top_on_the_structures_mesh": 0.0, "parting_C2–C3_Å": 2.15, "bonded": "C to 1 Pt and 1 Si (×2); C to 1 Si"}, "after": {"eV_against_the_top_on_the_structures_mesh": -0.64, "parting_C2–C3_Å": 4.77, "bonded": "C to 1 Si (×3)"}}, "at_the_top": {"bonds_to_the_slab_Å": {"C1–Si(s)": [1.84], "C1–Pt(s)": [2.37], "C2–Si(s)": [2.02], "C2–Pt(s)": [2.42], "C5–Si(s)": [1.81]}, "own_bonds_Å": {"C1–C2": 1.3, "C3–H4": 1.08, "C3–C5": 1.25}, "bader_charge_e": -2.14, "bader_charges_e": {"C1": -0.85, "C2": -0.53, "C3": -0.11, "H4": 0.14, "C5": -0.79}, "work_function_eV": {"clean": 5.07, "with_it": 4.95}, "d_band_centre_of_the_bonded_atoms_when_clean_eV": -3.52, "largest_move_of_a_slab_atom_Å": 0.29, "wavenumbers_cm-1": "323i 120 193 258 290 318 364 427 467 530 652 838 1553 1814 3255", "structure_Å": "C1 0.00 0.00 1.11; C2 -0.66 -1.10 1.31; C3 0.49 -2.73 2.11; H4 0.11 -2.60 3.11; C5 1.27 -3.36 1.35; Pt(s) -0.22 -0.93 -1.06; Si(s) -0.08 1.42 -0.06; Si(s) -2.35 -1.19 0.20; Si(s) 2.18 -4.04 -0.05"}}, "run_times": ["a search for a fragment's poses with the learned potential PET-MAD (101 atoms): 491 s on 16 vCPUs (AMD EPYC).", "a search for a step's saddles with the learned potential PET-MAD (101 atoms): 2,110 s on 16 vCPUs (Intel Xeon).", "rev-vdW-DF2 search for a saddle and its ends in our DFT code, with the learned potential PET-MAD choosing the steps, 2 runs (101 atoms): 580 to 2,637 s each on 16 vCPUs (AMD EPYC, Intel Xeon).", "rev-vdW-DF2 relaxation of a slab in our DFT code (96 atoms): 43 s on 16 vCPUs (AMD EPYC).", "rev-vdW-DF2 single point on a slab in our DFT code, with a search for lower electronic states, 3 runs (96 to 101 atoms): 25 to 315 s each on 16 vCPUs (AMD EPYC).", "r²SCAN+rVV10 single point on a slab in our DFT code, with a search for lower electronic states, 2 runs (96 to 101 atoms): 137 to 298 s each on 16 vCPUs (AMD EPYC, Intel Xeon).", "optB88-vdW single point on a slab in our DFT code, with a search for lower electronic states, 2 runs (96 to 101 atoms): 42 to 77 s each on 16 vCPUs (AMD EPYC, Intel Xeon).", "RPBE single point on a slab in our DFT code, with a search for lower electronic states, 2 runs (96 to 101 atoms): 25 to 31 s each on 16 vCPUs (AMD EPYC).", "searches for saddles and their ends with a learned potential, and not DFT (101 atoms): 10 s on one shared H100.", "rev-vdW-DF2 force constants of an adsorbate by finite differences in our DFT code (101 atoms): 676 s on 16 vCPUs (AMD EPYC)."]}